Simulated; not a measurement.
{"series": "MoO2Br2* + Al* → MoO2Br* + AlBr* on Mo(110)", "what_changes": "the layer that covers the face", "about": "These values are gathered from the members' own records, and the series may have further members that aren't given here. A pair of members is compared in the methods that have both. The methods disagree on it if two put it in opposite orders, each by more than any stated margin, and it's otherwise too close to tell if one is within that margin. Signs are counted likewise. A percentage is null where the mean size is within the margin. Agreement between methods doesn't show that they're right.", "quantities": [{"quantity": "the top above the reactants, in eV", "methods_and_checks": ["Plane-wave PAW DFT. rev-vdW-DF2 made the structures and vibrations, from starts that learned potentials proposed, and r²SCAN+rVV10, optB88-vdW and RPBE are single points on those structures. optB88-vdW is close kin to rev-vdW-DF2, so their agreement shows little. RPBE has no dispersion, so it binds large fragments too weakly, to the slab and to each other. A star marks what is adsorbed. Energies are electronic, with no zero-point energy unless they say so. PET-MAD ran with D3 dispersion. A covered cell keeps its whole layer, and no barrier to getting through that is counted. Against 15 barriers of small molecules on Ru, Rh, Ir and NiAl, derived from measurements (three are those of functionals that match molecular beams, one of them RPBE), the mean absolute error was 0.41 eV (46% of the mean size) in rev-vdW-DF2, 0.50 (55%) in r²SCAN+rVV10, 0.35 (39%) in optB88-vdW and 0.16 (18%) in RPBE. On average rev-vdW-DF2 put the 7 from the gas 0.56 eV (77%) too low, the 5 splittings on the surface 0.29 eV (31%) too low and the 3 recombinations 0.28 eV (22%) too high. In rev-vdW-DF2, 29 differences between them of over 0.2 eV (0.87 on average) were 58% off, and 86% had the right sign. So rev-vdW-DF2 missed our pass mark (0.2 eV and 25%, with differences under 50% off and 85% right in sign). RPBE met it. Trends between faces are barely tested. No measured case had a halogen, a precursor or a large ligand, or was on Mo or a silicide. That check is of clean faces. Among spectators only two values were checked, water's binding among O on Ru and CO's barrier to burning among O on Rh (with 0.44 of a layer, against the measured 0.5), and the mean absolute error was 0.18 eV (20% of the mean size) in rev-vdW-DF2, 0.33 (37%) in r²SCAN+rVV10, 0.18 (21%) in optB88-vdW and 0.27 (30%) in RPBE. These are too few for a pass."], "members": [{"member": "none", "rev-vdW-DF2": 0.9, "r²SCAN+rVV10": 1.04, "optB88-vdW": 0.88, "RPBE": 0.96}, {"member": "Al*, 16 in the cell, or 14.3 a nm²", "note": "Its own record lists doubts.", "rev-vdW-DF2": 0.5, "r²SCAN+rVV10": 1.07, "optB88-vdW": 0.44, "RPBE": 0.44}], "agreement": {"margin": 0.05, "all methods but RPBE": {"on_each_member's_sign": {"agree": 2, "disagree": 0}, "on_each_pair's_order": {"agree": 0, "disagree": 0, "too_close_to_tell": 1}}, "all methods": {"on_each_member's_sign": {"agree": 2, "disagree": 0}, "on_each_pair's_order": {"agree": 0, "disagree": 0, "too_close_to_tell": 1}}, "r²SCAN+rVV10 against rev-vdW-DF2": {"on_each_member's_sign": {"agree": 2, "disagree": 0}, "on_each_pair's_order": {"agree": 0, "disagree": 0, "too_close_to_tell": 1}, "mean_difference": 0.355, "mean_absolute_difference_as_percent_of_the_mean_size": 50.7, "mean_absolute_difference_in_changes_between_members_as_percent_of_their_mean_size": 107.5}, "optB88-vdW against rev-vdW-DF2": {"on_each_member's_sign": {"agree": 2, "disagree": 0}, "on_each_pair's_order": {"agree": 1, "disagree": 0}, "mean_difference": -0.04, "mean_absolute_difference_as_percent_of_the_mean_size": 5.7, "mean_absolute_difference_in_changes_between_members_as_percent_of_their_mean_size": 10.0}, "RPBE against rev-vdW-DF2": {"on_each_member's_sign": {"agree": 2, "disagree": 0}, "on_each_pair's_order": {"agree": 1, "disagree": 0}, "mean_difference": 0.0, "mean_absolute_difference_as_percent_of_the_mean_size": 8.6, "mean_absolute_difference_in_changes_between_members_as_percent_of_their_mean_size": 30.0}}}]}